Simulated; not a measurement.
{"material": "amorphous SiO₂/largely crystalline HfO₂ with an oxide layer of 50% Mg and 50% Rb", "family": "dipole layers between amorphous silica and largely crystalline hafnia", "design": {"dopant": "Rb", "codopant": "Mg", "share": 50}, "added_cations_1e14_per_cm2": {"Mg": 3.63, "Rb": 3.63}, "method": "Learned potentials made this structure. NEP89 quenched the two films, and PET-MAD relaxed them, and then, with every mass set to 25 u, melted the middle of the stack at 5000 K, held it at 3200 K for 4.5 ps, cooled it to 1400 K in 9 ps and then to 100 K, and relaxed it. r²SCAN in our DFT code at 500 eV (PAW, Γ point, dipole correction) then relaxed it for up to 12 steps, towards 0.12 eV/Å. Atoms tagged 0 stayed where the potentials put them, and those tagged 2 moved as one body. The undoped stacks' and crystalline oxides' values were calculated beforehand in our DFT code, with the same PAW files. A threshold shift is the vacuum step of a blank, which is the same stack with a layer of HfO₂, less this stack's.", "check_against_measurements": {"summary": "This method missed its check against measured shifts twice. At first, against the stack with no layer, only three of La, Al, Y, Mg and Sc had the right sign, where four were asked. The blank was brought in after that, and Ti, Ta, Sr and three lanthanides were tried, the last with Y standing in for them in the melt. Differences between layers were then 0.32 V off (root mean square), where 0.25 was allowed and predicting no change gives 0.44. Against the blank, ten of the 11 shifts were too negative, and two of the three measured as positive weren't reproduced. The most negative shift was about twice the largest reported for it, and for the four new elements with negative measured shifts, differences were no better than predicting none. So the check supports a large change's direction, and not its size. Most measured doses are unknown, and two values are inferred from abstracts. The other elements, and the gap, thickness and energy, are unchecked.", "properties": {"threshold shift": {"bar": "missed, with differences between layers 0.32 V off, where 0.25 was allowed and predicting no change gives 0.44, and two of three measured positive shifts not reproduced", "least_change_taken_as_resolved": "0.75 V"}}}, "limits": "There is no silicon channel, gate metal or fixed charge, and the layer was put at the interface by hand. The potentials have no explicit long-range electrostatics. PET-MAD's energies favour large dipoles more than r²SCAN's do, so it probably exaggerates differences between layers. The slab's free faces can set its gap. The melt's height is fixed by an assumed volume for each oxide, which the added thickness mostly repeats.", "zero_of_the_shifts": "The blank only adds HfO₂ to HfO₂, which should shift nothing, yet its vacuum step lies 0.26 ± 0.05 V from that of the stack with no layer, for an unknown cause. So the zero of these shifts is unsure by about that much, and those from the blank were mostly more negative than the measured ones.", "cells": 126, "threshold_shift_V": {"mean": -1.329, "standard_error": 0.092}, "added_thickness_angstrom": {"mean": 2.151, "standard_error": 0.027}, "slab_gap_r2SCAN_plus_HSE06_opening_eV": {"mean": 4.48, "standard_error": 0.06}, "energy_per_cation_from_crystalline_oxide_eV": {"mean": -0.94, "standard_error": 0.035}, "single_cells_shifts_V": [-1.55, -1.39, -0.57, -2.36, -2.45, -1.67, -2.67, -1.61, -0.54, -0.35, -3.23, -1.1, 0.12, -2.06, -0.25, -2.9, -1.61, -0.7, -0.37, -1.25, -0.72, -1.02, -1.29, 0.23, -0.61, -2.35, -2.7, -1.9, -1.29, -1.63, -2.79, -2.47, -2.79, -1.07, -0.91, -2.08, -1.48, -0.75, -1.46, -3.95, -2.06, -0.42, -1.71, -0.6, 0.04, -0.83, 1.35, 0.24, -0.71, -0.67, -1.68, -0.23, 0.04, -2.49, -1.04, -2.13, -2.67, 0.28, -1.56, -2.05, -0.53, -1.92, -1.57, -2.57, -1.66, -1.49, 0.54, -0.6, -1.0, -0.87, -0.16, -0.87, 0.37, -3.16, -0.72, -0.48, -2.45, -2.27, -1.29, -1.89, -0.81, 0.4, -1.59, -1.24, -1.35, -1.51, -0.89, -3.03, -0.09, -0.87, -0.36, -0.87, -0.77, -0.24, -2.6, -2.12, -1.96, -2.2, -0.22, -3.25, -3.02, -1.41, -3.27, -0.08, -1.21, -0.62, -2.48, -1.07, -1.66, -2.87, -2.24, -1.42, -0.92, -0.37, -2.38, 0.61, -2.03, -2.53, -1.13, -2.21, -2.43, 0.22, -2.3, -0.68, 0.02, 0.59], "report": "Means over 126 cells, each ± its standard error. Of its oxygens, 47% also bind Si and 60% Hf. Its depths have a standard deviation of 2.2 Å.\nRb: effective coordination number 6.1, with Rb–O bonds of 2.95 Å. Of its oxygens, 65% also bind Si and 45% Hf. Its depths have a standard deviation of 1.9 Å.\nAgainst the stack with no layer, Si–O–Si bridges change by −0.4 ± 0.2 a cell, and oxygens on just one Si by +0.9 ± 0.3. Against the blank, whose HfO₂ itself opens about two bridges, they change by +1.6 ± 0.2 and −3.2 ± 0.3.\nThickness added to the stack with no layer: +2.15 ± 0.03 Å. The melt was held 2.18 Å taller, by an assumed 30.1 Å³ for each added cation with its oxygen, so this thickness mostly repeats an input.\nGap of the whole slab: 4.48 ± 0.06 eV, against 5.09 in the blank. It is r²SCAN's mean of 3.47 eV, plus the 1.01 eV that HSE06 adds in 4 of the cells.\nIn r²SCAN the highest filled state lies 94% on O, with 29% in the two unmelted outer layers. In r²SCAN the lowest empty state lies 57% on O, 19% on Hf, 17% on Si, with 53% in the two unmelted outer layers. A state's shares are as our DFT code divides it among the atoms, and another division would give other shares.\nEnergy to take in a cation from MgO (space group 225, relaxed in r²SCAN in VASP) and Rb₂O (space group 225, relaxed in r²SCAN in VASP): −0.94 ± 0.03 eV. It includes what the fast quench leaves in the glass.\nr²SCAN's root mean square force on the melted atoms was 0.30 eV/Å before it relaxed them. The largest force left in a cell has a median of 0.10 eV/Å, and is at most 3.13.", "run_times": ["melt and quench of 2 cells with the learned potential PET-MAD, 64 runs (158 atoms): 4,064 to 5,571 s each on 4 vCPUs (AMD EPYC).", "r²SCAN relaxation in our DFT code, 126 runs (158 atoms): 115 to 1,168 s each on 16 vCPUs (AMD EPYC, Intel Xeon).", "HSE06 single point in our DFT code, 4 runs (158 atoms): 514 to 966 s each on 16 vCPUs (AMD EPYC, Intel Xeon)."]}